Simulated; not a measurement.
{"formula": "Ti2CrNiIr2Al2", "space_group": "P-4m2", "property": "optical response and colour of a metal", "method": {"name": "r²SCAN", "program": "dft", "known_error": "In our tests on 21 metals, its reflectance near 633 nm missed the measured one by 4 percentage points in the median, but by 19 to 28 in copper, TiN and AuAl₂, and in an earlier test by 38 in VN."}, "notes": ["The spectrum is that of independent particles, without local fields or spin–orbit coupling. The free electrons' damping isn't calculated, but taken as 0.1 eV. The transitions between bands are smeared by 0.1 eV, and their lifetimes, which would smooth peaks and dips, are left out.", "A reflectance is a flat surface's at normal incidence, and the colour is that of its mirror reflection in daylight. They and ε are means over polarisations. The film is free-standing and has that mean ε, and the sunlight is AM1.5G. The sphere is far smaller than the wavelength, and a value for a range is a mean over photon energy. The dip is the lowest clear local minimum from 390 to 750 nm, and its place is only rough.", "These are the figures of the magnetic order that is given, and can change much with that order. The plasma energy and colour can be far off if the moments are false.", "The lowest plasmon is taken as the first energy at which ε₁ rises through zero with an ε₂ under 2, or under 5 if that zero is sharp. The strongest peak of energy loss can lie far higher. Over 8 eV ε₁ often grazes zero, so the plasmon can be many eV wide, and another zero could have counted. Its energy hasn't been tested against measurement.", "The remaining notes are on the crystal's structure and ground state.", "r²SCAN can give a metal moments that are too large, or that the real one lacks, and can choose the wrong order."], "values": {"unscreened_plasma_energy_of_free_electrons_eV": 2.68, "least_unscreened_plasma_energy_over_polarisations_eV": 2.62, "polarisation_of_plasmon_and_onset": "none, as they are those of the mean ε", "lowest_plasmon_eV": 19.51, "interband_onset_eV": null, "reflectance_percent": {"450 nm": 46, "550 nm": 50, "633 nm": 51, "650 nm": 50}, "permittivity_at_633_nm": {"ε1": 13, "ε2": 23}, "dip_in_reflectance": {"wavelength_nm": 440, "reflectance_percent": 45}, "interband_ε2": {"0.5 eV": 33, "0.75 eV": 28, "1 eV": 17, "1.25 eV": 16, "1.5 eV": 18, "2 eV": 23, "3 eV": 17, "5 eV": 11}, "colour_CIELAB": {"L*": 76, "a*": 1, "b*": 4, "C*": 4}, "sunlight_absorbed_by_an_opaque_piece_percent": 50, "daylight_through_a_10_nm_film_percent": 21, "width_of_hyperbolic_range_eV": 0.0, "absorption_of_a_small_sphere_in_water_um2_per_um3": {"400 to 700 nm": 9.6, "700 to 1350 nm": 4.0}, "mean_interband_ε2_from_800_to_2500_nm": 22}, "structure": {"cell": {"a": 4.263, "c": 6.046}, "sites": [["Ti", "2g", 0, 0.5, 0.251], ["Cr", "1a", 0, 0, 0], ["Ni", "1c", 0.5, 0.5, 0.5], ["Ir", "1b", 0.5, 0.5, 0], ["Ir", "1d", 0, 0, 0.5], ["Al", "2g", 0, 0.5, 0.7436]], "relaxed_in": "r²SCAN", "starting_structure": "a calculated one from the Open Quantum Materials Database"}, "ground_state": {"method": "r²SCAN", "program": "dft", "energy_above_hull_meV_per_atom": 0, "magnetic_order": "ferrimagnetic"}, "notes_on_the_results": {"notes": ["The free electrons' plasma energy is 2.68 eV (2.6 across c and 2.8 along c). The mean ε₁ first rises through zero at 0.48 eV, but with an ε₂ of 38 that is too damped to count as a plasmon. The lowest zero that is sharp, or has little loss, is the plasmon at 19.51 eV.", "Up to 8 eV, the mean ε₂ of the transitions between bands has local peaks of 23 at 2.0 eV and 22 at 3.4 eV. It is already over 1 at 0.3 eV, the lowest energy that is looked at, so no onset is given. A clear window, in which it stays under 1 just above the plasmon, is looked for only where the plasmon lies under 5 eV.", "The absorption of a small sphere of it in water has no strong, clear peak between 0.5 and 5 eV, but rises to 49 μm² per μm³ by 5 eV. The sphere's plasmon needs ε₁ near −3.5 and a small ε₂.", "From 0.44 eV to 0.51 eV, ε₁ is negative for one polarisation and positive for another. But to count as hyperbolic it has to be larger in size than ε₂ in both, and no such range is 0.05 eV wide. Within that stretch it comes nearest at 0.47 eV, where ε is −5.2 + 39i across c and 6.6 + 38i along c."]}, "run_times": {"this_property": ["r²SCAN single point with independent-particle optics (8 atoms, 768 k-points, 65 empty bands, k·p interpolation between the k-points, spin-polarised): 29 min on 4 vCPUs (AMD EPYC)."]}}